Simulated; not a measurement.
{"formula": "C6H14ClNO", "space_group": "P2_1", "property": "band gap", "method": {"name": "HSE06, without phonons or spin–orbit coupling, but for the values that name the coupling", "program": "dft", "known_error": "In our tests on crystals of molecules or rare-gas atoms, HSE06's gap was 2 to 4.6 eV narrower than our G₀W₀'s and 3.8 narrower than one measured band gap, though 0.3 above one edge of absorption."}, "notes": ["Coordinates of k are in the reciprocal axes of the conventional cell."], "caution": "The crystal's structure or ground state is in some doubt; see the notes after the results.", "structure": {"cell": {"a": 6.5, "b": 7.117, "c": 8.582, "beta": 101.77}, "sites": [["C", "2a", -0.0113, -0.0038, 0.2979], ["C", "2a", 0.1464, 0.4373, 0.5854], ["C", "2a", 0.3284, 0.5456, 0.9138], ["C", "2a", 0.3576, 0.5386, 0.625], ["C", "2a", 0.4247, 0.5047, 0.3646], ["C", "2a", 0.4661, 0.5, 0.7962], ["H", "2a", 0.0289, 0.4832, 0.9497], ["H", "2a", 0.0165, 0.1479, 0.3016], ["H", "2a", 0.0621, 0.4706, 0.4648], ["H", "2a", 0.1398, 0.3033, 0.874], ["H", "2a", 0.1726, 0.285, 0.5928], ["H", "2a", 0.14, 0.9247, 0.3211], ["H", "2a", 0.2955, 0.696, 0.9168], ["H", "2a", 0.3115, 0.3951, 0.3152], ["H", "2a", 0.3287, 0.6906, 0.6073], ["H", "2a", 0.4015, 0.4987, 0.0332], ["H", "2a", 0.3475, 0.6414, 0.3401], ["H", "2a", 0.3892, 0.0817, 0.1722], ["H", "2a", 0.5106, 0.3514, 0.8061], ["H", "2a", 0.4398, 0.9985, 0.6922], ["O", "2a", 0.5012, 0.48, 0.5302], ["N", "2a", 0.1214, 0.4495, 0.8674], ["Cl", "2a", 0.12, 0.0166, 0.8602]], "relaxed_in": "r²SCAN+rVV10", "starting_structure": "a measured one from the Crystallography Open Database"}, "values": {"band_gap_eV": 6.84, "gap_type": "indirect, but nearly direct", "valence_top_at": "zone-boundary point k = (0, 0, 0.5)", "conduction_bottom_at": "Γ", "least_direct_gap_eV": 6.87, "least_direct_gap_at": "Γ", "band_gap_with_spin_orbit_eV": 6.84}, "ground_state": {"method": "r²SCAN+rVV10", "program": "dft", "energy_above_hull_meV_per_atom": 124, "band_gap_eV": 5.64, "magnetic_order": "none"}, "notes_on_the_results": {"notes": ["Spin–orbit coupling doesn't change the gap in r²SCAN on this structure, and so is taken not to change HSE06's.", "The remaining notes are on the crystal's structure and ground state.", "Its volume ends 7% smaller than in the measured structure from which it began. The calculation leaves out thermal and zero-point expansion.", "Learned potentials relaxed some other structures of this formula and put them higher, and DFT didn't calculate them, so one may still be lower."]}, "run_times": {"this_property": ["HSE06 single point with band energies (46 atoms, 18 k-points, bands at 7 k-points): 29 s on 16 vCPUs (Intel Xeon).", "r²SCAN single point (46 atoms, 24 k-points): 10 s on 4 vCPUs (AMD EPYC).", "r²SCAN single point (46 atoms, 120 k-points): 18 s on 16 vCPUs (Intel Xeon).", "r²SCAN single point with band energies, 2 runs (46 atoms, 24 k-points): 7 s (bands at 36 k-points) and 27 s (bands at 85 k-points) on 16 vCPUs.", "r²SCAN+SOC single point with band energies (46 atoms, 24 k-points, with a search for the band edges over many further k-points): 66 s on 16 vCPUs (Intel Xeon).", "Together these used 40 vCPU-minutes.", "Of these, the runs added for a study of the band edges with spin–orbit coupling (methods run: r²SCAN, r²SCAN+SOC) used 32 vCPU-minutes.", "A calculation may also rest on runs that weren't added for it."]}}